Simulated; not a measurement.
{"formula": "SrCO3", "space_group": "Pnma", "property": "point defect", "of": {"defect": "O vacancy", "site": ["O", "8d", 0.0876, 0.0321, 0.8183]}, "method": {"name": "HSE06 supercell at one k-point, with the atoms held where r²SCAN left them after a search in PBEsol, and corrected for its size", "program": "VASP 6.6.1, with our DFT code for the band gap and the permittivities, and pydefect 0.10.1 for the correction", "known_error": "Seven anion vacancies' levels were 0.5 eV from measured ones on average."}, "notes": ["The remaining notes are on the crystal's structure and ground state.", "The gap in r²SCAN is typically 20 to 30% too narrow, by our tests."], "caution": "Some of these results are doubtful; see the notes after them.", "structure": {"cell": {"a": 5.987, "b": 5.114, "c": 8.434}, "sites": [["Sr", "4c", 0.2434, 0.25, 0.0837], ["C", "4c", 0.087, 0.25, 0.7416], ["O", "4c", 0.0963, 0.25, 0.5894], ["O", "8d", 0.0876, 0.0321, 0.8183]], "relaxed_in": "r²SCAN", "starting_structure": "a measured one from the Crystallography Open Database"}, "values": {"host_band_gap_eV": 6.44, "stable_charges": [2, 1, 0, -1, -2], "transition_levels": [{"charges": "+2/+1", "above_valence_band_eV": 1.66, "below_conduction_band_eV": 4.78}, {"charges": "+1/0", "above_valence_band_eV": 2.52, "below_conduction_band_eV": 3.92}, {"charges": "0/-1", "above_valence_band_eV": 5.65, "below_conduction_band_eV": 0.79}, {"charges": "-1/-2", "above_valence_band_eV": 5.91, "below_conduction_band_eV": 0.53}]}, "ground_state": {"method": "r²SCAN", "program": "our DFT code", "energy_above_hull_meV_per_atom": 0, "magnetic_order": "none"}, "notes_on_the_results": {"notes": ["Charges from +2 to −2 were calculated, in a supercell of 80 atoms whose images lie 10.3 Å apart. There, at one mean-value k-point, away from Γ, VASP relaxed ten defect structures with PBEsol, and then, with r²SCAN, the best at each charge that the defect held. A relaxation stops, often at its first step in the second functional, once it is predicted to gain under 4 meV more in the first or 8 meV in the second, and that gain is counted. One that runs out of steps may have up to 50 meV left. The size correction (after Kumagai and Oba) uses a static permittivity of 6.3 to 7.9 by axis. Of two sites it is on the one that is lowest at a charge of +2, by 0.11 eV in PBEsol. Its other charges were started only there, and on another site its levels may differ.", "VASP then ran HSE06 on five of the defect's structures and on the perfect cell, with the atoms held. Those are the states that were stable in r²SCAN or might become so, and the hybrid hasn't tested any other charge. The valence-band top is the perfect cell's highest level, moved by r²SCAN's step from its k-point to the true top, and the gap of 6.4 eV is HSE06's by our DFT code.", "As the Fermi level rises through the gap, the defect's charge goes from +2 to +1, then 0, then −1, then −2. (+2/+1) lies 1.66 eV above the valence-band top and 4.78 eV below the conduction-band bottom. (+1/0) lies 2.52 eV above the valence-band top and 3.92 eV below the conduction-band bottom. (0/−1) lies 5.65 eV above the valence-band top and 0.79 eV below the conduction-band bottom. (−1/−2) lies 5.91 eV above the valence-band top and 0.53 eV below the conduction-band bottom.", "Counting from the valence-band top, the study from r²SCAN's energies, in the same gap, has (+2/+1) at 1.49 eV; (+1/0) at 2.48 eV; (0/−1) at 5.61 eV; (−1/−2) at 5.81 eV.", "At a charge of +2, its nearest C (at first 1.29 Å away) moves about 0.35 Å outwards. At a charge of +1, with one unpaired electron and 96% of the atoms' spin on one C and two O, its nearest C (at first 1.29 Å away) moves about 0.05 Å inwards. At a charge of 0, its nearest C (at first 1.29 Å away) moves about 0.2 Å inwards. At a charge of −1, with one unpaired electron and 65% of the atoms' spin on one C and one O, its nearest C (at first 1.29 Å away) moves about 0.2 Å outwards. At a charge of −2, its nearest C (at first 1.29 Å away) moves about 0.05 Å outwards.", "In the study in r²SCAN, the last electron at a charge of −1 and −2 is bound hardly more deeply, if at all, than one that traps itself in the perfect crystal, which gains 1.21 eV with its self-interaction avoided. So it may belong or pass to the host, and those charges may not be stable. HSE06 often makes so wide a gap too narrow, by a few tenths of an eV or, in the widest, by over 2 eV, so levels may lie further from one edge or both than is given, and one just inside the true gap may be missed."]}, "run_times": {"this_property": ["Our DFT code, r²SCAN single point (20 atoms, 36 k-points): 4 s on 4 vCPUs (AMD EPYC).", "Our DFT code, HSE06 single point with band energies (20 atoms, 24 k-points, bands at 1 k-point): 35 s on 16 vCPUs (Intel Xeon).", "Our DFT code, r²SCAN single point with band energies (20 atoms, 90 k-points, bands at 4 k-points): 10 s on 4 vCPUs (AMD EPYC).", "Our DFT code, r²SCAN DFPT Γ-point phonons, permittivity and Born charges with their ground state (20 atoms, 36 k-points, further k-points of its own for the field's response): 32 s on 16 vCPUs (AMD EPYC).", "pydefect, finite-size charge corrections, 17 runs: 2 to 3 s each on 4 vCPUs, summing to 37 s.", "Its runs, timed or not, include those on the perfect crystal, and the semilocal search for the defect's structures."]}}